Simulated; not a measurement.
{"formula": "SmRh2B2C", "space_group": "I4/mmm", "property": "Bader charges", "method": {"name": "r²SCAN, with Bader's analysis of the density", "program": "our DFT code", "known_error": "In our tests on ten compounds of lanthanides with 4f in the core, our DFT code's charge on the lanthanide was 0.03 to 0.08 e higher than VASP's, and no other element's differed by more."}, "notes": ["A Bader charge is not an oxidation state: in a salt it's usually smaller, and in an alloy it also counts how the atoms share the space.", "Our own script averages the atoms' charges, and gives any maximum of the density on a bond between two like atoms of a non-metal or metalloid to those atoms.", "Electrons between the atoms, as in an electride, count as an atom's unless the density has a maximum there.", "The remaining notes are on the crystal's structure and ground state.", "Sm is calculated as trivalent, with its 4f electrons held in the core, so their moment and levels are left out. Its PAW file is pslibrary's, regenerated with an added f projector that was set by agreement with VASP."], "values": {"mean_charges_e": {"Sm": 1.79, "Rh": -0.48, "B": 0.76, "C": -2.36}, "mean_basin_volumes_Å3": {"Sm": 16.4, "Rh": 16.3, "B": 5.5, "C": 14.8}}, "structure": {"cell": {"a": 3.815, "c": 10.283}, "sites": [["Sm", "2a", 0, 0, 0], ["Rh", "4d", 0, 0.5, 0.25], ["B", "4e", 0, 0, 0.3545], ["C", "2b", 0, 0, 0.5]], "relaxed_in": "r²SCAN", "starting_structure": "a calculated one from the Materials Project"}, "ground_state": {"method": "r²SCAN", "program": "our DFT code", "energy_above_hull_meV_per_atom": 0, "magnetic_order_without_4f_moments": "none"}, "run_times": {"this_property": ["Our DFT code, r²SCAN single point with Bader charges (6 atoms, 1,200 k-points): 22 s on 4 vCPUs (Intel Xeon)."]}}